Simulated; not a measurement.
{"series": "V on Zn's site in different crystals", "what_changes": "the host, in order of its band gap", "about": "These values are gathered from the members' own records, and the series may have further members that aren't given here. A pair of members is compared in the methods that have both. The methods disagree on it if two put it in opposite orders, each by more than any stated margin, and it's otherwise too close to tell if one is within that margin. Signs are counted likewise. A percentage is null where the mean size is within the margin. Agreement between methods doesn't show that they're right.", "quantities": [{"quantity": "formation energy from the elements at 0 K, with the Fermi level in mid-gap, in eV", "methods_and_checks": ["The guest comes from its element at 0 K, and any atom that it replaces returns to its own, so no compound limits their chemical potentials. The Fermi level is in the middle of HSE06's gap, and each method has its own lowest charge there. The elements have r²SCAN's structures and magnetic orders in each method, but for weak moments and moves worth under 0.05 eV, and any change that r²SCAN found in a larger supercell is added in each. Unless it's noted otherwise, the r²SCAN and rev-vdW-DF2 values are VASP's, shifted by our DFT code's difference from it on single points in r²SCAN. The HSE06 value comes from the same code and supercells as its levels, with no dispersion forces. The rev-vdW-DF2 value comes from single points in VASP on r²SCAN's structures and spins, at each charge within 0.5 eV of the lowest in r²SCAN. HSE06's and rev-vdW-DF2's formation energies haven't been checked against measurements."], "members": [{"member": "ZnO (P6_3mc)", "note": "The charge in mid-gap is +2 in r²SCAN, +2 in HSE06, +3 in rev-vdW-DF2. HSE06's value rests on elemental V, and a hybrid is poorly suited to a metal with partly filled d bands. The shift of VASP's values is 0.22 eV downwards.", "r²SCAN": -2.89, "HSE06": -3.34, "rev-vdW-DF2": -2.69}, {"member": "ZnInGaO4 (R3m)", "note": "HSE06's value rests on elemental V, and a hybrid is poorly suited to a metal with partly filled d bands. The shift of VASP's values is 0.32 eV downwards.", "r²SCAN": -4.5, "HSE06": -4.51, "rev-vdW-DF2": -4.5}, {"member": "ZnTe (F-43m)", "note": "HSE06's value rests on elemental V, and a hybrid is poorly suited to a metal with partly filled d bands. It was also given starting structures that our other runs suggested, which other members may have lacked.", "r²SCAN+rVV10": 0.95, "HSE06": 0.23, "rev-vdW-DF2": 1.67}, {"member": "MgZn3Se4 (P-43m)", "note": "HSE06's value rests on elemental V, and a hybrid is poorly suited to a metal with partly filled d bands.", "r²SCAN": 0.45, "HSE06": -0.11, "rev-vdW-DF2": 1.03}, {"member": "Zn4SeS3 (P-43m)", "note": "HSE06's value rests on elemental V, and a hybrid is poorly suited to a metal with partly filled d bands.", "r²SCAN": 0.39, "HSE06": -0.2, "rev-vdW-DF2": 0.95}, {"member": "MgZnSe2 (P-4m2)", "note": "HSE06's value rests on elemental V, and a hybrid is poorly suited to a metal with partly filled d bands.", "r²SCAN+rVV10": 0.5, "HSE06": -0.09, "rev-vdW-DF2": 1.03}, {"member": "ZnS (F-43m)", "note": "HSE06's value rests on elemental V, and a hybrid is poorly suited to a metal with partly filled d bands.", "r²SCAN": 0.37, "HSE06": -0.21, "rev-vdW-DF2": 0.93}], "agreement": {"margin": 0.1, "all methods": {"on_each_member's_sign": {"agree": 3, "disagree": 3, "too_close_to_tell": 1}, "on_each_pair's_order": {"agree": 15, "disagree": 0, "too_close_to_tell": 6}}, "rev-vdW-DF2 against HSE06": {"on_each_member's_sign": {"agree": 3, "disagree": 3, "too_close_to_tell": 1}, "on_each_pair's_order": {"agree": 15, "disagree": 0, "too_close_to_tell": 6}, "mean_difference": 0.95, "mean_absolute_difference_as_percent_of_the_mean_size": 76.5, "mean_absolute_difference_in_changes_between_members_as_percent_of_their_mean_size": 25.5}, "r²SCAN against HSE06": {"on_each_member's_sign": {"agree": 2, "disagree": 3}, "on_each_pair's_order": {"agree": 7, "disagree": 0, "too_close_to_tell": 3}, "mean_difference": 0.438, "mean_absolute_difference_as_percent_of_the_mean_size": 26.2, "mean_absolute_difference_in_changes_between_members_as_percent_of_their_mean_size": 10.8}, "r²SCAN+rVV10 against HSE06": {"on_each_member's_sign": {"agree": 1, "disagree": 0, "too_close_to_tell": 1}, "on_each_pair's_order": {"agree": 1, "disagree": 0}, "mean_difference": 0.655, "mean_absolute_difference_as_percent_of_the_mean_size": 409.4, "mean_absolute_difference_in_changes_between_members_as_percent_of_their_mean_size": 40.6}}}, {"quantity": "the donor level, at which it stops being positive, in eV below the conduction-band bottom", "methods_and_checks": ["Each member is one guest atom in a supercell at one k-point, corrected for the cell's size, and usually by a larger cell in r²SCAN, which in narrow gaps has four. With VASP its structures were searched for in PBEsol and relaxed in r²SCAN, with rVV10 where that is named. The hybrids HSE06 and DD-RSH-CAM, in our DFT code, start mainly from those and from each other's, and r²SCAN's levels are set against HSE06's band edges, so the three aren't independent. Spin–orbit coupling is left out. Where an element has several sites, members may be on different ones. A value that isn't settled is left out, and the members' own records have further doubts. On 104 measured levels r²SCAN was 14% of the gap off on average, which passed our mark. It missed on 3d metals on a site and in Ge. On 105 measured levels HSE06 was 13% of the gap off on average, which passed our mark. It missed on 3d metals on a site, on interstitials and in Ge. On 98 measured levels DD-RSH-CAM was 16% of the gap off on average, which passed our mark. It missed on 3d metals on a site, on interstitials, in Ge, on single acceptors, on interstitial hydrogen and on 3d metals. The tests of the method as it's run here weren't blind: the calculation, and our rules for which values count, were refined after results on those cases had been seen, though nothing was fitted to them. In earlier blind tests against measurement, all three passed our mark on hydrogen and missed it on single donors, and r²SCAN passed it on 3d metals and missed it on single acceptors. A level in the gap is never negative, so the tally of signs says nothing here."], "members": [{"member": "ZnTe (F-43m)", "note": "It was also given starting structures that our other runs suggested, which other members may have lacked.", "r²SCAN+rVV10": 1.51, "HSE06": 1.76, "DD-RSH-CAM": 2.32}, {"member": "MgZn3Se4 (P-43m)", "r²SCAN": 1.03, "HSE06": 1.22, "DD-RSH-CAM": 1.86}, {"member": "Zn4SeS3 (P-43m)", "r²SCAN": 1.27, "HSE06": 1.42, "DD-RSH-CAM": 1.88}, {"member": "MgZnSe2 (P-4m2)", "r²SCAN+rVV10": 1.25, "HSE06": 1.42, "DD-RSH-CAM": 2.15}, {"member": "ZnS (F-43m)", "r²SCAN": 1.45, "HSE06": 1.59, "DD-RSH-CAM": 2.04}], "agreement": {"margin": 0.05, "all methods": {"on_each_member's_sign": {"agree": 5, "disagree": 0}, "on_each_pair's_order": {"agree": 7, "disagree": 1, "too_close_to_tell": 2}}, "DD-RSH-CAM against HSE06": {"on_each_member's_sign": {"agree": 5, "disagree": 0}, "on_each_pair's_order": {"agree": 7, "disagree": 1, "too_close_to_tell": 2}, "mean_difference": 0.568, "mean_absolute_difference_as_percent_of_the_mean_size": 38.3, "mean_absolute_difference_in_changes_between_members_as_percent_of_their_mean_size": 59.2}, "r²SCAN against HSE06": {"on_each_member's_sign": {"agree": 3, "disagree": 0}, "on_each_pair's_order": {"agree": 3, "disagree": 0}, "mean_difference": -0.16, "mean_absolute_difference_as_percent_of_the_mean_size": 11.3, "mean_absolute_difference_in_changes_between_members_as_percent_of_their_mean_size": 13.5}, "r²SCAN+rVV10 against HSE06": {"on_each_member's_sign": {"agree": 2, "disagree": 0}, "on_each_pair's_order": {"agree": 1, "disagree": 0}, "mean_difference": -0.21, "mean_absolute_difference_as_percent_of_the_mean_size": 13.2, "mean_absolute_difference_in_changes_between_members_as_percent_of_their_mean_size": 23.5}}}]}